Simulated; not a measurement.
{"formula": "TiSi2", "space_group": "Fddd", "property": "relaxed structure and ground state", "method": {"name": "r²SCAN+rVV10", "program": "dft", "in_general": "The crystal is relaxed with density functional theory in a plane-wave PAW code, using r²SCAN+rVV10, with spin. That is r²SCAN, a meta-GGA functional, with the nonlocal rVV10 term for dispersion forces. DFT starts from a learned potential's guess (PET-MAD or PET-OMat) where that lies near the starting structure, and from the starting structure too where the guess goes far. A few collinear magnetic orders are tried wherever a moment survives, and the relaxation keeps the starting symmetry unless such an order lowers it. All this is at 0 K, for perfectly ordered crystals, without zero-point energy, spin–orbit coupling or a Hubbard U."}, "structure": {"origin_choice": 2, "cell": {"a": 4.769, "b": 8.21, "c": 8.513}, "sites": [["Ti", "8a", 0.125, 0.125, 0.125], ["Si", "16f", 0.125, 0.4623, 0.125]], "relaxed_in": "r²SCAN+rVV10", "starting_structure": "a measured one from the Crystallography Open Database", "before_relaxation": {"space_group": "Fddd", "origin_choice": 2, "cell": {"a": 4.8, "b": 8.268, "c": 8.552}, "sites": [["Ti", "8a", 0.125, 0.125, 0.125], ["Si", "16f", 0.125, 0.4617, 0.125]]}}, "values": {"volume_Å3_per_atom": 13.89, "density_g_per_cm3": 4.15, "formation_energy_eV_per_atom": -0.555, "cohesive_energy_eV_per_atom": 5.41, "band_gap_eV": 0.0, "magnetic_order": "none"}, "measured": ["Measured at an unlisted temperature: a = 4.800 Å, b = 8.268 Å and c = 8.552 Å (Materials Research Society Symposia Proceedings 646 N4.3.1, 2001; COD 1532210). The relaxed volume is 1.8% smaller. In the measured cell, the relaxed fractional coordinates put every atom within 0.01 Å of its measured place."], "notes_on_the_results": {"notes": ["Relaxed TiSi₂: space group Fddd, 6 atoms in the primitive cell, 13.89 Å³ per atom, 4.15 g/cm³", "Neighbours: Ti has 10 Si (4 at 2.54, 4 at 2.73 and 2 at 2.77 Å) and 4 Ti at 3.19 Å. Si has 5 Si (2 at 2.52, 1 at 2.67 and 2 at 2.78 Å) and 5 Ti (2 at 2.54, 2 at 2.73 and 1 at 2.77 Å).", "Formation energy: −0.555 eV per atom, from ω-Ti (space group P6/mmm, lower in r²SCAN+rVV10 than its usual form) and Si (space group Fd-3m).", "Cohesive energy: 5.41 eV per atom, from free atoms. The elements' own are Ti 4.92, Si 4.82. The calculated values leave out spin–orbit coupling.", "Magnetism: no moments. No lower state came from starting with parallel spins.", "Band gap (r²SCAN+rVV10): none, so it is a metal. The density of states at the Fermi level, averaged over about 0.1 eV, is 0.35 per eV per atom."]}, "run_times": {"this_calculation": ["r²SCAN+rVV10 single point, 5 runs (6 atoms): from 6 s (360 k-points, light settings) to 30 s (360 k-points, spin-polarised, light settings) on 4 vCPUs (Intel Xeon), summing to 78 s.", "r²SCAN+rVV10 relaxation, 2 runs (6 atoms): 8 s (8×8×8 k-mesh, 5 steps) and 9 s (1,080 k-points, 4 steps) on 16 vCPUs (AMD EPYC).", "r²SCAN+rVV10 single point with band energies (6 atoms, 576 k-points, bands at 428 k-points): 7 s on 16 vCPUs (Intel Xeon).", "Together these used 12 vCPU-minutes."]}}